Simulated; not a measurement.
{"material": "W(110) on W-ended W₂B(001) (CuAl₂ structure)", "family": "metal films on borides", "design": {"metal": "W(110)", "substrate": "W2B(001):W"}, "interface": "W(110) on W-ended W₂B(001) (CuAl₂ structure)", "metal_structure": "bcc", "model": "A clean film on a clean face, at 0 K. It is strained to a common cell with at least six of its atoms to a layer, and never to a smaller one or a multiple of that, even where the two lattices match, so it usually meets the face at many different sites. The work of adhesion is the work to part them, or twice the metal's surface energy if that is less. The contact angle follows from it by the Young–Dupré equation.", "method": "r²SCAN+rVV10 with PAW at 450 eV, in the DFT code. The learned potential PET-MAD searched for the face's reconstruction and the film's placing, and DFT relaxed the lowest that it found, with the ceramic's lower half held and the film's outer layers rigid. There is no dipole correction. Each material's crystal and surface energy, and an insulator's band edges, were calculated once beforehand, and aren't among this design's timed runs.", "check_against_measurements": {"summary": "The work of adhesion was compared with published wetting, mostly read at second hand (Samsonov 1973, Passerone 2006 and 2007, and others). Nearly all is of liquid drops, whose works were divided by 0.78, the median ratio of the liquids' measured tensions to the calculated surface energies. On 18 pairs, changes were 1.21 J/m² off, against 1.36 for predicting none. All 18 were calculated to wet fully, though 13 were measured at over 90°, perhaps on oxidised faces. Each value is then twice the metal's surface energy, whatever the substrate. With one disputed pair, Cu on TiB₂, the method is no better than predicting no change. The height is unchecked. Those pairs are all on TiB₂, ZrB₂ and HfB₂, so the other borides are unchecked, as are films of Sb, Bi and compounds.", "properties": {"work of adhesion": {"bar": "missed, with an error in a change of 1.21 J/m² where at most 0.45 was allowed, and 55% of signs right where 80% were needed", "least_change_taken_as_resolved": "1.3 J/m²"}}}, "warnings": ["This face's ending names its highest atoms, or an ionic crystal's highest cation, which needn't make up its whole outer plane."], "work_of_adhesion_J_per_m2": 6.5, "work_to_part_J_per_m2": 6.5, "work_to_part_before_sides_relax_J_per_m2": 6.76, "work_to_part_by_PET_MAD_J_per_m2": 6.14, "given_back_as_sides_relax_J_per_m2": {"film": 0.09, "ceramic": 0.18}, "contact_angle_degrees": 49, "metal_surface_energy_J_per_m2": 3.91, "ceramic_surface_energy_mean_of_both_faces_J_per_m2": 3.58, "first_layer_above_highest_ceramic_atom_angstrom": 2.26, "first_layer_to_nearest_ceramic_atom": {"W–W": {"least_angstrom": 2.6, "mean_angstrom": 2.7, "film_atoms": 9, "film_atoms_near_the_least": 9, "near_means_within_angstrom": 0.35}, "W–B": {"least_angstrom": 3.48, "mean_angstrom": 3.83, "film_atoms": 9, "film_atoms_near_the_least": 4, "near_means_within_angstrom": 0.35}}, "in_the_top_angstrom_of_a_cell_of_the_bare_face": "4 W and 1 B", "area_angstrom2": 61.6, "film_principal_strains": [0.0138, -0.0442], "angle_as_laid_between_film_shortest_in_plane_bond_and_face_shortest_repeat_degrees": 26.6, "k_mesh": [3, 3, 1], "crystals": ["W₂B is indexed in I4/mcm, with a = 5.551 Å, c = 4.748 Å, as DFT relaxed it. It started from the Crystallography Open Database's entry 1511333, which PET-MAD relaxed first."], "structure_relaxed_by_PET_MAD": {"cell_angstrom": [[5.551, 5.551, 0.0], [-5.551, 5.551, 0.0], [0.0, 0.0, 27.976]], "elements": ["W", "W", "W", "W", "W", "W", "W", "W", "B", "B", "B", "B", "W", "W", "W", "W", "W", "W", "W", "W", "B", "B", "B", "B", "W", "W", "W", "W", "W", "W", "W", "W", "B", "B", "B", "B", "W", "W", "W", "W", "W", "W", "W", "W", "B", "B", "B", "B", "W", "W", "W", "W", "W", "W", "W", "W", "W", "W", "W", "W", "W", "W", "W", "W", "W", "W", "W", "W", "W", "W", "W", "W", "W", "W", "W", "W", "W", "W", "W", "W", "W", "W", "W", "W"], "positions_angstrom": [[-0.996, 3.708, 13.313], [-0.885, 9.349, 13.394], [0.986, 7.366, 13.402], [0.982, 1.82, 13.334], [-3.634, 4.58, 13.374], [1.707, 4.531, 13.304], [3.665, 6.441, 13.327], [-1.841, 6.623, 13.419], [-2.782, 2.763, 12.138], [-2.754, 8.344, 12.182], [0.026, 11.114, 12.2], [-0.042, 5.566, 12.261], [1.812, 6.476, 10.991], [-3.712, 6.494, 10.985], [-1.835, 4.63, 10.982], [3.723, 4.615, 10.984], [-0.943, 1.83, 10.984], [-0.931, 7.386, 10.998], [0.932, 9.272, 10.997], [0.926, 3.708, 10.95], [0.002, -0.001, 9.796], [-0.002, 5.553, 9.766], [-2.78, 2.774, 9.836], [2.781, 2.772, 9.8], [-0.943, 3.718, 8.586], [-0.943, 9.269, 8.586], [0.943, 7.384, 8.586], [0.943, 1.833, 8.586], [-3.718, 4.608, 8.586], [1.833, 4.608, 8.586], [3.718, 6.494, 8.586], [-1.833, 6.494, 8.586], [-2.776, 2.775, 7.439], [2.775, 2.775, 7.439], [0.0, 0.0, 7.448], [0.0, 5.551, 7.448], [1.818, 6.512, 6.24], [-3.732, 6.512, 6.24], [-1.818, 4.589, 6.24], [3.733, 4.589, 6.24], [-0.961, 1.819, 6.24], [-0.961, 7.369, 6.24], [0.961, 9.283, 6.24], [0.961, 3.732, 6.24], [-5.551, 5.55, 5.51], [0.0, 5.55, 5.51], [-2.775, 2.775, 5.5], [-2.775, 8.326, 5.5], [2.082, 12.194, 15.729], [0.817, 9.699, 15.721], [5.144, 12.83, 15.731], [0.297, 14.158, 15.69], [-0.902, 11.645, 15.716], [3.297, 14.697, 15.667], [3.906, 10.369, 15.728], [-2.788, 13.505, 15.637], [1.55, 16.629, 15.723], [3.634, 12.539, 17.983], [2.399, 10.068, 17.987], [1.174, 7.614, 17.978], [1.794, 14.405, 17.968], [0.552, 11.932, 17.978], [-0.692, 9.453, 17.976], [-0.054, 16.249, 17.99], [-1.292, 13.791, 17.978], [-2.514, 11.329, 17.97], [2.099, 12.242, 20.24], [0.865, 9.775, 20.24], [5.183, 12.859, 20.24], [0.248, 14.092, 20.24], [-0.985, 11.626, 20.24], [3.332, 14.709, 20.24], [3.949, 10.392, 20.24], [-2.835, 13.476, 20.24], [1.482, 16.56, 20.24], [3.641, 12.551, 22.476], [2.407, 10.084, 22.476], [1.174, 7.617, 22.476], [1.79, 14.401, 22.476], [0.557, 11.934, 22.476], [-0.676, 9.467, 22.476], [-0.06, 16.251, 22.476], [-1.293, 13.784, 22.476], [-2.527, 11.317, 22.476]]}, "structure_relaxed_by_DFT": {"cell_angstrom": [[5.551, 5.551, 0.0], [-5.551, 5.551, 0.0], [0.0, 0.0, 27.976]], "elements": ["W", "W", "W", "W", "W", "W", "W", "W", "B", "B", "B", "B", "W", "W", "W", "W", "W", "W", "W", "W", "B", "B", "B", "B", "W", "W", "W", "W", "W", "W", "W", "W", "B", "B", "B", "B", "W", "W", "W", "W", "W", "W", "W", "W", "B", "B", "B", "B", "W", "W", "W", "W", "W", "W", "W", "W", "W", "W", "W", "W", "W", "W", "W", "W", "W", "W", "W", "W", "W", "W", "W", "W", "W", "W", "W", "W", "W", "W", "W", "W", "W", "W", "W", "W"], "positions_angstrom": [[-0.991, 3.711, 13.295], [-0.851, 9.37, 13.381], [0.971, 7.351, 13.388], [0.994, 1.806, 13.31], [-3.62, 4.604, 13.343], [1.717, 4.516, 13.282], [3.642, 6.434, 13.279], [-1.832, 6.633, 13.407], [-2.785, 2.767, 12.138], [-2.737, 8.325, 12.15], [0.023, 11.12, 12.156], [-0.04, 5.559, 12.227], [1.808, 6.487, 10.964], [-3.722, 6.49, 10.951], [-1.826, 4.616, 10.959], [3.72, 4.592, 10.958], [-0.944, 1.833, 10.957], [-0.93, 7.378, 10.97], [0.944, 9.274, 10.977], [0.943, 3.709, 10.925], [-0.003, -0.002, 9.803], [-0.002, 5.551, 9.77], [-2.78, 2.774, 9.812], [2.785, 2.769, 9.791], [-0.943, 3.718, 8.586], [-0.943, 9.269, 8.586], [0.943, 7.384, 8.586], [0.943, 1.833, 8.586], [-3.718, 4.608, 8.586], [1.833, 4.608, 8.586], [3.718, 6.494, 8.586], [-1.833, 6.494, 8.586], [-2.776, 2.775, 7.439], [2.775, 2.775, 7.439], [0.0, 0.0, 7.448], [0.0, 5.551, 7.448], [1.818, 6.512, 6.24], [-3.732, 6.512, 6.24], [-1.818, 4.589, 6.24], [3.733, 4.589, 6.24], [-0.961, 1.819, 6.24], [-0.961, 7.369, 6.24], [0.961, 9.283, 6.24], [0.961, 3.732, 6.24], [-5.551, 5.55, 5.51], [0.0, 5.55, 5.51], [-2.775, 2.775, 5.5], [-2.775, 8.326, 5.5], [2.078, 12.21, 15.707], [0.83, 9.728, 15.689], [5.136, 12.848, 15.707], [0.273, 14.14, 15.672], [-0.922, 11.645, 15.673], [3.285, 14.694, 15.636], [3.924, 10.388, 15.696], [-2.798, 13.518, 15.6], [1.518, 16.632, 15.667], [3.638, 12.549, 17.945], [2.405, 10.078, 17.941], [1.18, 7.624, 17.927], [1.791, 14.408, 17.923], [0.558, 11.93, 17.941], [-0.688, 9.459, 17.926], [-0.059, 16.258, 17.952], [-1.294, 13.787, 17.923], [-2.519, 11.332, 17.919], [2.098, 12.244, 20.194], [0.864, 9.776, 20.194], [5.181, 12.86, 20.194], [0.247, 14.094, 20.194], [-0.986, 11.627, 20.194], [3.331, 14.711, 20.194], [3.948, 10.393, 20.194], [-2.836, 13.477, 20.194], [1.481, 16.561, 20.194], [3.64, 12.552, 22.429], [2.406, 10.085, 22.429], [1.172, 7.618, 22.429], [1.789, 14.402, 22.429], [0.556, 11.935, 22.429], [-0.678, 9.468, 22.429], [-0.061, 16.253, 22.429], [-1.295, 13.786, 22.429], [-2.528, 11.318, 22.429]]}, "run_times": ["search of a film's placings with PET-MAD (84 atoms): 35 s on 16 vCPUs (AMD EPYC).", "r²SCAN+rVV10 relaxation of a slab, 5 runs (36 to 84 atoms): 52 to 236 s each on 16 vCPUs (AMD EPYC, Intel Xeon)."]}